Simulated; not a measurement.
{"formula": "CuInZrSe3", "space_group": "Cmcm", "property": "point defect", "of": {"defect": "Nb on Zr's site"}, "method": {"name": "HSE06 supercell at one k-point, with the atoms held where r²SCAN left them after a search in PBEsol, and corrected for its size, with a higher spin's energy counted from its closed shell's by a second code", "program": "VASP 6.6.1, with our DFT code for the band gap and the permittivities, our DFT code for the energy of a higher spin against its closed shell, and pydefect 0.10.1 for the correction", "known_error": "Twenty donors' levels were 0.13 eV from measured ones on average, but the eight deeper than 0.1 eV were 0.3 off and the worst 1.2. None of those checks against measurement had a state whose energy was counted from its closed shell's by a second code, as one is here."}, "notes": ["Where Nb has a partly filled d or f shell, its levels are less sure, since its structures and spins come from semilocal functionals, and a hybrid too can misplace such a shell.", "The remaining notes are on the crystal's structure and ground state.", "r²SCAN puts Cu's and Ag's filled d levels too high, so such a compound's gap is typically 0.6 to 1.1 eV too narrow, and can close."], "caution": "Some of these results are doubtful; see the notes after them.", "structure": {"cell": {"a": 3.845, "b": 14.425, "c": 10.137}, "sites": [["Cu", "4c", 0, 0.4647, 0.25], ["In", "4c", 0, 0.749, 0.25], ["Zr", "4a", 0, 0, 0], ["Se", "4c", 0, 0.0691, 0.25], ["Se", "8f", 0, 0.3716, 0.0532]], "relaxed_in": "r²SCAN", "starting_structure": "a calculated one from the Alexandria database"}, "values": {"host_band_gap_eV": 0.79, "stable_charges": [1, 0, -1], "transition_levels": [{"charges": "+1/0", "above_valence_band_eV": 0.1, "below_conduction_band_eV": 0.69}, {"charges": "0/-1", "above_valence_band_eV": 0.45, "below_conduction_band_eV": 0.34}]}, "ground_state": {"method": "r²SCAN", "program": "our DFT code", "energy_above_hull_meV_per_atom": 51, "magnetic_order": "none"}, "notes_on_the_results": {"notes": ["Charges from +1 to −1 were calculated, in a supercell of 60 atoms whose images lie 10.1 Å apart. There, at one mean-value k-point, away from Γ, VASP relaxed eleven defect structures with PBEsol, and then, with r²SCAN, the best at each charge that the defect held. A relaxation stops, often at its first step in the second functional, once it is predicted to gain under 4 meV more in the first or 8 meV in the second, and that gain is counted. One that runs out of steps may have up to 50 meV left. The size correction (after Kumagai and Oba) uses a static permittivity of 40 to 75 by axis, from our DFT code's perturbation theory with r²SCAN. That functional gives this crystal a direct gap of only 0.44 eV, so the permittivity is a rough one, from a coarse k-mesh that avoids the points of high symmetry.", "VASP then ran HSE06 on three of the defect's structures and on the perfect cell, with the atoms held. Those are the states that were stable in r²SCAN or might become so, with any other spin that lay lowest in PBEsol but that neither of the two could hold, and the hybrid hasn't tested any other charge. The valence-band top is the perfect cell's highest level, moved by r²SCAN's step from its k-point to the true top, and the gap of 0.8 eV is HSE06's by our DFT code.", "As the Fermi level rises through the gap, the defect's charge goes from +1 to 0, then −1. (+1/0) lies 0.10 eV above the valence-band top and 0.69 eV below the conduction-band bottom. (0/−1) lies 0.45 eV above the valence-band top and 0.34 eV below the conduction-band bottom.", "At a charge of +1, it has 6 Se at 2.47 to 2.93 Å and 2 Cu at 2.96 Å, where Zr had 6 Se at 2.72 Å and 4 Cu at 3.22 Å (of which 2 Cu are now 3.46 Å away), and lies 0.3 Å off the site. At a charge of 0, with one unpaired electron and 79% of the atoms' spin on one Nb, it has 6 Se at 2.52 to 2.88 Å and 4 Cu at 3.01 to 3.38 Å, where Zr had 6 Se at 2.72 Å and 4 Cu at 3.22 Å. At a charge of −1, with two unpaired electrons and 71% of the atoms' spin on one Nb, it has 6 Se at 2.67 to 2.74 Å and 4 Cu at 3.13 to 3.28 Å, where Zr had 6 Se at 2.72 Å and 4 Cu at 3.22 Å.", "Where a closed shell's last filled and first empty orbitals lay close in energy and were at least partly localised, our DFT code relaxed it in r²SCAN both without spin and as a triplet. For the charge of −1, where they lay 0.41 eV apart, the triplet was then relaxed in VASP too, and there it lies 0.12 eV lower than the closed shell, and so takes its place. So the spin at −1 is unsure in r²SCAN. Our DFT code then ran HSE06 on both spins, each held at its own structure in r²SCAN. The higher spin's energy is VASP's for the closed shell plus our DFT code's difference, and its atoms' spins are our DFT code's, by Hirshfeld's partition. In HSE06 the triplet at −1 is 0.27 eV lower than the closed shell, and takes its place. No state with opposed spins and no net moment was sought.", "Each charge's spin was chosen at a k-point that splits degenerate levels, and in PBEsol unless another came close there or a triplet was run as above, so a higher one may be the true one. Only the nearest neighbours are listed, so longer bonds may be left out.", "The level (+1/0) lies so near the valence-band top that the charge +1 may not be stable."]}, "run_times": {"this_property": ["Our DFT code, r²SCAN single point, 2 runs (12 atoms): 12 s (48 k-points) and 21 s (144 k-points) on 4 vCPUs (AMD EPYC).", "Our DFT code, HSE06 single point with band energies (12 atoms, 81 k-points, bands at 4 k-points): 4.2 min on 16 vCPUs (AMD EPYC).", "Our DFT code, HSE06 single point (12 atoms, 81 k-points): 1.8 min on 16 vCPUs (AMD EPYC).", "Our DFT code, r²SCAN single point with band energies (12 atoms, 80 k-points, bands at 4 k-points): 17 s on 4 vCPUs (AMD EPYC).", "Our DFT code, r²SCAN DFPT permittivity and Born charges with their ground state (12 atoms, 48 k-points): 4.4 min on 16 vCPUs (AMD EPYC).", "Our DFT code, r²SCAN DFPT Γ-point phonons with their ground state (12 atoms, 48 k-points): 22 min on 16 vCPUs (AMD EPYC).", "pydefect, finite-size charge corrections, 15 runs: 2 to 3 s each on 4 vCPUs, summing to 35 s.", "Our DFT code, r²SCAN relaxation of a supercell's atoms, to compare its spins, 2 runs (60 atoms, 1 k-point): 66 s (2 steps) and 3.3 min (spin-polarised, 4 steps) on 4 vCPUs (Intel Xeon).", "Our DFT code, HSE06 single point of a supercell, to compare its spins, 2 runs (60 atoms, 1 k-point): 3.4 min and 7.4 min (spin-polarised) on 4 vCPUs (Intel Xeon).", "Its runs, timed or not, include those on the perfect crystal, and the semilocal search for the defect's structures."]}}